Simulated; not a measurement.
{"formula": "MgSiAsP", "space_group": "I2_12_12_1", "property": "band gap under pressure", "method": {"name": "r²SCAN, from cells of slightly less and more volume with the shape and atoms relaxed, at 0 K", "program": "dft", "known_error": "In our tests of r²SCAN on nine mostly stiff crystals without moments, the gap's dE/d ln V was on average 1.0 eV from the measured one and its dE/dP 7 meV per GPa, though a soft crystal's error per GPa can be many times that."}, "notes": ["The remaining notes are on the crystal's structure and ground state.", "The gap in r²SCAN is typically 20 to 30% too narrow, by our tests."], "structure": {"cell": {"a": 5.78, "b": 5.853, "c": 10.44}, "sites": [["Mg", "4c", 0, 0.25, 0.1172], ["Si", "4c", 0, 0.25, 0.621], ["As", "4a", 0.2838, 0, 0.25], ["P", "4b", 0.25, 0.5452, 0]], "relaxed_in": "r²SCAN", "starting_structure": "a calculated one, made by putting other elements into a structure from the Materials Project or the Crystallography Open Database and relaxing it with the learned potential PET-OMat"}, "values": {"gap_slope_with_pressure_meV_per_GPa": -41.8, "gap_slope_with_log_volume_eV": 2.98, "least_direct_gap_slope_with_log_volume_eV": 2.98, "hydrostatic_bulk_modulus_GPa": 71.2}, "ground_state": {"method": "r²SCAN", "program": "dft", "energy_above_hull_meV_per_atom": 5, "band_gap_eV": 1.56, "magnetic_order": "none"}, "notes_on_the_results": {"notes": ["With 2% less and more volume (steps of 0.02 in ln V), and the shape and atoms relaxed, the pressure changes by +1.48 and −1.37 GPa, which is a bulk modulus of 71.2 GPa. Each 1% of volume changes a by 0.25%, b by 0.25% and c by 0.50%.", "The r²SCAN gap changes by −61 meV when squeezed and by +58 meV when stretched, so dE/d ln V is 2.98 eV and dE/dP is −41.8 meV per GPa.", "The gap stays direct, so the least direct gap has nearly the same slope."]}, "run_times": {"this_property": ["r²SCAN relaxation in a fixed cell, 6 runs (8 atoms, 245 k-points): from 8 s (1 step) to 14 s (5 steps) on 16 vCPUs (AMD EPYC), summing to 64 s.", "r²SCAN single point with band energies, 3 runs (8 atoms, 72 k-points, bands at 55 k-points): 13 to 15 s each on 4 vCPUs (AMD EPYC), summing to 43 s.", "Together these used 20 vCPU-minutes."]}}